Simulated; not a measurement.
{"formula": "Tb3Si2S8I", "space_group": "C2/c", "property": "large polarons", "method": {"name": "r²SCAN, by Fröhlich's model and Feynman's solution of it, from the band masses, the Born charges and the vibrations at Γ", "program": "our DFT code", "known_error": "In our tests on six simple semiconductors and halides, the electrons' coupling lay within 20% of the value that follows from measurements in five (listed by Devreese, arXiv:cond-mat/0004497) and was half of it in CuCl (whose measured phonon we took from memory), and holes, edges of d or f bands and compounds of Pb, Bi or Po weren't tested; none of those tests used our PAW files with 4f in the core."}, "notes": ["Spin–orbit coupling is left out. Where an edge is made of the levels of I, other than s levels, it can change that carrier's mass severalfold, and the other values change with the mass.", "With 4f held in the core, the band edges are those of the other electrons, and the real crystal may have a 4f level between them.", "Masses are in electron masses, at the polar phonons' energy from each band edge, and α is the Fröhlich coupling. The model leaves out short-range forces, which can trap a carrier whatever its α.", "Here k is in the reciprocal vectors of the cell that is given.", "The remaining notes are on the crystal's structure and ground state.", "Tb is calculated as trivalent, with its 4f electrons held in the core, so their moment and levels are left out. Its PAW file is pslibrary's, regenerated with an added f projector that was set by agreement with VASP.", "The gap in r²SCAN is usually too narrow, but the 4f levels that are left out, above all Pr's and Tb's, can really lie inside a wide gap, and make the real one narrower still.", "With spin–orbit coupling a gap in r²SCAN is usually too narrow, so it needn't be nearer the real one than the gap without.", "The ground state's values with spin–orbit coupling are our DFT code's without it, plus the changes that VASP finds in r²SCAN, since our DFT code can't add it with our PAW files that hold 4f electrons in the core."], "caution": "Some of these results are doubtful; see the notes after them.", "structure": {"cell": {"a": 15.743, "b": 7.649, "c": 10.665, "beta": 99.41}, "sites": [["Tb", "4e", 0, 0.1143, 0.25], ["Tb", "8f", 0.2014, 0.3745, 0.6802], ["Si", "8f", 0.158, 0.0383, 0.0241], ["S", "8f", 0.0682, 0.1641, 0.5319], ["S", "8f", 0.1432, 0.2514, 0.1442], ["S", "8f", 0.147, 0.0982, 0.829], ["S", "8f", 0.2178, 0.4332, 0.4131], ["I", "4e", 0, 0.5199, 0.25]], "relaxed_in": "r²SCAN", "starting_structure": "a measured one from the Crystallography Open Database"}, "values": {"electron_frohlich_coupling": null, "electron_polaron_binding_meV": null, "electron_polaron_mass_m_e": null, "hole_frohlich_coupling": null, "hole_polaron_binding_meV": null, "hole_polaron_mass_m_e": null, "mean_longitudinal_polar_phonon_meV": 25}, "ground_state": {"method": "r²SCAN", "program": "our DFT code", "energy_above_hull_meV_per_atom": 13, "magnetic_order_without_4f_moments": "none"}, "notes_on_the_results": {"notes": ["ε∞ is 6.09 and ε₀ is 15.1, and 1/ε∞ − 1/ε₀, as a mean over directions, is 0.0975. The longitudinal polar modes that screen most lie between 9 and 70 meV. One mean stands for them only roughly.", "Electrons, at Γ: the conductivity mass is 1.2, and α uses ⟨√m⟩² = 1.3. Summed over the polar modes, α is 2.75, and with a mean phonon of 25 meV the length √(ħ/2mω) is 10.7 Å. The polaron is bound by 70.7 meV, and its mass is 2.4. With the band's anisotropy, the coupling is taken to add to the polaron's mass as α = 3.19 would in a round band. By direction and band, the masses run from about 0.66 to 2.7 or more, so one mass stands for them only roughly. None of these numbers for the electrons counts as a value, since in r²SCAN another valley at a point near k = (0.34, 0, 0.41), or a flat stretch of the band, lies within 0.05 eV of their edge, and the model leaves that out.", "Holes, at Γ: the conductivity mass is 0.83, and α uses ⟨√m⟩² = 1.1. Summed over the polar modes, α is 2.53, and with a mean phonon of 25 meV the length √(ħ/2mω) is 11.8 Å. The polaron is bound by 65.0 meV, and its mass is 1.8. With the band's anisotropy, the coupling is taken to add to the polaron's mass as α = 3.54 would in a round band. By direction and band, the masses run from about 0.33 to 2.9 or more, so one mass stands for them only roughly. None of these numbers for the holes counts as a value, since in r²SCAN another valley at a point near k = (0.5, 0.5, −0.5), or a flat stretch of the band, lies within 0.05 eV of their edge, and the model leaves that out.", "The remaining notes are on the crystal's structure and ground state.", "The ground state's band edges weren't searched for again with spin–orbit coupling, so its gap with that may be too wide."]}, "run_times": {"this_property": ["Our DFT code, r²SCAN DFPT Γ-point phonons, permittivity and Born charges with their ground state (28 atoms, 30 k-points, 240-point k-mesh for the field's response in a reduced basis): 29 min on 16 vCPUs (AMD EPYC).", "Our DFT code, r²SCAN single point with band energies, 6 runs (28 atoms, 18 k-points): from 6 s (bands at 10 k-points) to 33 s (bands at 105 k-points) on 16 vCPUs, summing to 1.7 min.", "Together these used 8.2 vCPU-hours."]}}